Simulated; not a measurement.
{"formula": "Li4InAsO6", "space_group": "C2", "property": "point defect", "of": {"defect": "Li vacancy", "site": ["Li", "2a", 0, 0.2927, 0]}, "method": {"name": "HSE06 supercell at one k-point, with the atoms held where r²SCAN left them after a search in PBEsol, and corrected for its size", "program": "VASP 6.6.1, with our DFT code for the band gap and the permittivities, and pydefect 0.10.1 for the correction", "known_error": "This sort of defect wasn't checked systematically, but donors' levels deeper than 0.1 eV were 0.3 eV from measured ones on average, and anion vacancies' 0.5 eV; it binds localised holes less deeply than our study in r²SCAN, by up to 2 eV in the widest gaps."}, "notes": ["The remaining notes are on the crystal's structure and ground state.", "The gap in r²SCAN is typically 20 to 30% too narrow, by our tests."], "caution": "Some of these results are doubtful; see the notes after them.", "values": {"host_band_gap_eV": 4.89, "stable_charges": [1, 0, -1], "further_charges_may_be_stable": true, "transition_levels": [{"charges": "+1/0", "above_valence_band_eV": 0.26, "below_conduction_band_eV": 4.63}, {"charges": "0/-1", "above_valence_band_eV": 0.67, "below_conduction_band_eV": 4.22}]}, "structure": {"cell": {"a": 5.172, "b": 9.079, "c": 5.083, "beta": 109.05}, "sites": [["Li", "2a", 0, 0, 0], ["Li", "2a", 0, 0.2927, 0], ["Li", "2a", 0, 0.6666, 0], ["Li", "2b", 0, 0.819, 0.5], ["In", "2b", 0, 0.4836, 0.5], ["As", "2b", 0, 0.152, 0.5], ["O", "4c", 0.218, 0.0094, 0.729], ["O", "4c", 0.2222, 0.1524, 0.2791], ["O", "4c", 0.2166, 0.2977, 0.7289]], "relaxed_in": "r²SCAN", "starting_structure": "a calculated one from the Open Quantum Materials Database"}, "ground_state": {"method": "r²SCAN", "program": "our DFT code", "energy_above_hull_meV_per_atom": 89, "magnetic_order": "none"}, "notes_on_the_results": {"notes": ["Charges from +3 to −1 were calculated, in a supercell of 96 atoms whose images lie 10.2 Å apart. There, at one mean-value k-point, away from Γ, VASP relaxed 18 defect structures with PBEsol, and then, with r²SCAN, the best at each charge that the defect held. A relaxation stops, often at its first step in the second functional, once it is predicted to gain under 4 meV more in the first or 8 meV in the second, and that gain is counted. One that runs out of steps may have up to 50 meV left. The size correction (after Kumagai and Oba) uses a static permittivity of 12.1 to 18.3 by axis. Of three sites it is on the one that is lowest at a charge of −1, by 0.05 and 0.21 eV in PBEsol. Its other charges were started only there, and on another site its levels may differ. Of the four sites that Li has, only three were calculated.", "VASP then ran HSE06 on three of the defect's structures and on the perfect cell, with the atoms held. Those are the states that were stable in r²SCAN or might become so, and the hybrid hasn't tested any other charge. The valence-band top is the perfect cell's highest level, moved by r²SCAN's step from its k-point to the true top, and the gap of 4.9 eV is HSE06's by our DFT code.", "As the Fermi level rises through the gap, the defect's charge goes from +1 to 0, then −1. (+1/0) lies 0.26 eV above the valence-band top and 4.63 eV below the conduction-band bottom. (0/−1) lies 0.67 eV above the valence-band top and 4.22 eV below the conduction-band bottom.", "Counting from the valence-band top, the study from r²SCAN's energies, in the same gap, has (0/−1) at 1.32 eV. That study's energy at a charge of 0 isn't plain r²SCAN's, whose self-interaction tends to spread a carrier. The trapped hole's energy is taken from its orbital, as calculated in the same structure without that carrier.", "At a charge of −1, its 4 nearest O (at first 1.97 to 2.04 Å away) move about 0.1 Å outwards. At a charge of 0, with one unpaired electron and 89% of the atoms' spin on two O, its 4 nearest O (at first 1.97 to 2.04 Å away) move about 0.1 Å outwards. At a charge of +1, its 4 nearest O (at first 1.97 to 2.04 Å away) move by up to 0.1 Å outwards and 0.6 Å inwards, and two O have formed a bond of 1.56 Å.", "At a charge of +1, HSE06 leaves a force of 0.9 eV/Å, net of any in the perfect cell, on an atom, so that state might gain up to some tenths of an eV by relaxing. With self-interaction taken out, the study in r²SCAN traps a hole 1.32 eV from the valence-band top, at a charge of 0. Methods can differ by half an eV or more on such a carrier, even on one structure.", "No starting structure put a second hole into the first one's distortion, so a state with two may lie lower than any here, which would deepen its level or add one.", "The study in r²SCAN has these doubts, which the hybrid hasn't tested. With the Fermi level at the valence-band top, In on Li's site and a distant vacancy of In together cost 2.8 eV less, so there this vacancy may turn into such a pair.", "In the study in r²SCAN, the last hole at a charge of +1 is bound hardly more deeply, if at all, than one that traps itself in the perfect crystal, which gains 0.71 eV with its self-interaction avoided. So it may belong or pass to the host, and that charge may not be stable. HSE06 often makes so wide a gap too narrow, by a few tenths of an eV or, in the widest, by over 2 eV, so levels may lie further from one edge or both than is given, and one just inside the true gap may be missed."]}, "run_times": {"this_property": ["Our DFT code, r²SCAN single point (12 atoms, 100 k-points): 17 s on 4 vCPUs (Intel Xeon).", "Our DFT code, HSE06 single point with band energies (12 atoms, 48 k-points, bands at 1 k-point): 2.2 min on 16 vCPUs (Intel Xeon).", "Our DFT code, r²SCAN single point with band energies (12 atoms, 192 k-points, bands at 4 k-points): 28 s on 4 vCPUs (Intel Xeon).", "Our DFT code, r²SCAN DFPT Γ-point phonons, permittivity and Born charges with their ground state (12 atoms, 100 k-points, further k-points of its own for the field's response): 37 s on 16 vCPUs (Intel Xeon).", "pydefect, finite-size charge corrections, 27 runs: 1 to 4 s each on 4 vCPUs, summing to 57 s.", "Its runs, timed or not, include those on the perfect crystal, and the semilocal search for the defect's structures."]}}